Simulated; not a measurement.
{"formula": "Ca3Zn3Ga2", "space_group": "Cmcm", "property": "relaxed structure and formation energy", "method": {"name": "r²SCAN", "program": "dft", "known_error": "On alloys and other crystals with few anions or none in our tests, it missed measured formation enthalpies by 0.05 eV per atom and volumes by 1.5% on average. Its competing phases and elements may have used any of our builds. Put on one zero, their energies agreed within 0.13 meV per atom in nine of ten, but about one magnetic run in fifty ended in another state."}, "notes": ["A learned potential took the relaxation's first steps, and DFT finished it. No distortion of lower symmetry was looked for, except any that an order of spins or orbitals brings, so the crystal may be unstable against one.", "The hull is built from a list of measured and predicted phases of these elements, in the same method. Most of those were relaxed by a learned potential and then loosely by DFT, which in a few left the potential's cell as it was.", "The states at the Fermi level are averaged over about 0.1 eV.", "A label such as Ca1 counts that element's sites, in the structure's order.", "The formation energy is relative to fcc Ca, hcp Zn and α-Ga.", "Our list of phases has no other structure of this formula, so none was compared."], "structure": {"cell": {"a": 4.461, "b": 10.629, "c": 14.92}, "sites": [["Ca", "4c", 0, 0.1117, 0.25], ["Ca", "8f", 0, 0.4022, 0.1033], ["Zn", "4c", 0, 0.8143, 0.25], ["Zn", "8f", 0, 0.1133, 0.0382], ["Ga", "8f", 0, 0.3028, 0.6008]], "relaxed_in": "r²SCAN", "before_relaxation": {"source": "a calculated one from the Alexandria database", "space_group": "Cmcm", "cell": {"a": 4.483, "b": 10.902, "c": 14.844}, "sites": [["Ca", "4c", 0, 0.1209, 0.25], ["Ca", "8f", 0, 0.4087, 0.106], ["Zn", "4c", 0, 0.829, 0.25], ["Zn", "8f", 0, 0.1133, 0.0374], ["Ga", "8f", 0, 0.2981, 0.5985]]}}, "values": {"formation_energy_eV_per_atom": -0.415, "energy_above_hull_meV_per_atom": 25, "cohesive_energy_eV_per_atom": 2.46, "band_gap_eV": 0.0, "states_at_fermi_level_per_eV_per_atom": 0.51, "unenhanced_sommerfeld_coefficient_mJ_per_K2_per_mol_of_atoms": 1.2, "density_g_per_cm3": 4.28, "volume_Å3_per_atom": 22.11, "magnetic_order": "none", "dimensions_of_bonding": 3, "is_polar": false, "nearest_neighbours_Å": {"Zn–Ga": 2.55, "Ca–Zn": 3.08}, "neighbours": {"Ca1": "5 Zn (2 at 3.10 and 3 at 3.16 Å), 4 Ga at 3.28 Å and 6 Ca (2 at 3.78 and 4 at 3.84 Å)", "Ca2": "7 Zn at 3.08 to 3.31 Å, 4 Ga (2 at 3.12, 1 at 3.14 and 1 at 3.22 Å) and 4 Ca (1 at 3.72, 1 at 3.78 and 2 at 3.84 Å)", "Zn1": "2 Ga at 2.55 Å (122° apart) and 7 Ca (2 at 3.10, 1 at 3.16 and 4 at 3.26 Å)", "Zn2": "3 Ga (2 at 2.58 and 1 at 2.89 Å), 1 Zn at 2.66 Å and 6 Ca at 3.08 to 3.31 Å", "Ga": "4 Zn (1 at 2.55, 2 at 2.58 and 1 at 2.89 Å) and 6 Ca at 3.12 to 3.28 Å"}, "shortest_distances_of_other_pairs_Å": {"Ga–Ga": 3.91}, "lowest_mixture_of_other_formulas": [{"formula": "Ca2Zn3Ga", "space_group": "Cm", "share_of_atoms": 0.667, "formation_energy_eV_per_atom": -0.406, "structure_is_from": "the Materials Project"}, {"formula": "Ca8Ga7", "space_group": "P2_13", "share_of_atoms": 0.208, "formation_energy_eV_per_atom": -0.519, "structure_is_by_analogy": true}, {"formula": "CaZnGa", "space_group": "Imm2", "share_of_atoms": 0.125, "formation_energy_eV_per_atom": -0.49, "structure_is_from": "our own calculations"}], "energy_above_that_mixture_meV_per_atom": 25}, "notes_on_the_results": {"notes": ["The relaxed crystal is itself among the listed phases, one from Alexandria.", "No lower state came from starting with parallel or opposed spins."]}, "run_times": {"relaxation_and_ground_state": ["The learned potential PET-MAD, first guess at the structure, which DFT may not use (16 atoms): 19 s on 4 vCPUs (AMD EPYC).", "r²SCAN single point, 2 runs (16 atoms): 16 s (96 k-points, light settings) and 44 s (30 k-points, spin-polarised) on 4 vCPUs (AMD EPYC).", "r²SCAN single point, 9 runs: from 12 s to 26 s (both of those: 16 atoms, 96 k-points, spin-polarised, light settings) on 16 vCPUs (AMD EPYC), summing to 3.0 min.", "r²SCAN relaxation (16 atoms, 120 k-points, 8 steps): 20 s on 16 vCPUs (AMD EPYC).", "r²SCAN single point with band energies (16 atoms, 180 k-points, bands at 147 k-points): 32 s on 16 vCPUs (AMD EPYC).", "Together these used 67 vCPU-minutes."]}}